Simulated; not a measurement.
{"formula": "Y2Zr4Zn3N3", "space_group": "C2/c", "property": "plasma frequency and Fermi velocity", "method": {"name": "r²SCAN", "program": "The DFT code and BoltzTraP2 26.3.1", "known_error": "In our tests on 28 metals, its plasma frequencies missed the measured ones by 13% in the median and were mostly too high, most of all in the magnets Fe and FeSn, at 1.7 and 2.6 times the measured."}, "notes": ["BoltzTraP2 interpolated the bands from 2913 irreducible k-points. The sums over the Fermi surface are at 300 K, without spin–orbit coupling. The plasma frequency is Drude's, unscreened. All electrons are taken to have one mean free path λ, which isn't calculated. Correlations that make electrons heavier are left out."], "structure": {"cell": {"a": 9.907, "b": 5.733, "c": 14.667, "beta": 103.22}, "sites": [["Y", "8f", 0.0446, 0.0824, 0.8888], ["Zr", "8f", 0.1104, 0.41, 0.0824], ["Zr", "8f", 0.2258, 0.4183, 0.4175], ["Zn", "4e", 0, 0.4349, 0.25], ["Zn", "8f", 0.2389, 0.1543, 0.2506], ["N", "4c", 0.25, 0.25, 0], ["N", "8f", 0.0836, 0.2511, 0.5001]], "relaxed_in": "r²SCAN", "starting_structure": "a calculated one from the Open Quantum Materials Database"}, "values": {"plasma_frequency_eV": 2.32, "rms_fermi_velocity_1e5_m_per_s": 3.09, "resistivity_times_mean_free_path_1e-16_ohm_m2": 30.9, "lowest_plasma_frequency_eV": 1.35, "highest_plasma_frequency_eV": 2.69, "resistivity_times_mean_free_path_along_best_axis_1e-16_ohm_m2": 24.1, "resistivity_times_mean_free_path_along_worst_axis_1e-16_ohm_m2": 69.4}, "ground_state": {"method": "r²SCAN", "program": "dft", "energy_above_hull_meV_per_atom": 63, "magnetic_order": "none"}, "notes_on_the_results": {"notes": ["The plasma frequency is 2.69 eV at 3° from a, 2.67 along b and 1.35 at 3° from the normal to the ab plane, with a root mean square of 2.32. On their own k-mesh, these sums have 0.37 states per eV and atom at the Fermi level.", "The resistivity times λ is 24.1 × 10⁻¹⁶ Ω m² along b, 24.2 at 3° from a and 69.4 at 3° from the normal to the ab plane, with a harmonic mean of 30.9."]}, "run_times": {"this_property": ["r²SCAN single point with band energies, 11 runs (24 atoms, 120 k-points): from 27 s (bands at 57 k-points) to 4.7 min (bands at 1,116 k-points) on 16 vCPUs (Intel Xeon), summing to 24 min.", "BoltzTraP2, band interpolation and Boltzmann transport, 5 runs (24 atoms, 8 bands): from 2 s (57 irreducible k-points) to 46 s (2,913 irreducible k-points) on 4 vCPUs (AMD EPYC), summing to 61 s.", "Together these used 6.5 vCPU-hours."]}}